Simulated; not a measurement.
{"formula": "Nb2O5", "space_group": "C2/c", "property": "lattice thermal conductivity", "of": {"temperature_K": 300}, "method": {"name": "the phonons' Boltzmann equation with three-phonon, four-phonon and isotope scattering, and wave-like tunnelling between branches, on forces from r²SCAN", "program": "The DFT code, phono3py 4.13 and FourPhonon 1.3, with our own scripts for the force constants", "known_error": "In our test of r²SCAN near 300 K on 44 crystals that are bonded in three dimensions, it lay typically 13% above single crystals' measured values and 50% above polycrystals', and one in ten was off by a factor of 2."}, "notes": ["The conductivity is a mean over directions, for the perfect lattice as it is at 0 K, whether or not that survives to this temperature.", "The force constants were fitted to the forces in 100 randomly displaced supercells, with Born charges found by perturbation theory with r²SCAN.", "The strongest bonds set the cubic forces' share, which says little of a loosely held atom.", "The carriers' medians are weighted by the heat that each mode carries, and that of the free path needn't be the product of the other two. These medians follow whichever modes still carry the heat, so more scattering can raise them.", "Branches are counted from the lowest at each wavevector.", "The phonons' mesh has 594 wavevectors, and a listed mode's share of the heat is that of all its equivalent wavevectors together. The modes nearest Γ also stand for the longer waves that the mesh misses, so their shares, and those of the lowest frequencies, depend on the mesh.", "Tunnelling between branches is in the conductivity, and is left out of the shares of the heat and of the medians. Tunnelling isn't calculated again for any figure in grains, with one isotope or without four-phonon scattering.", "The grains' walls are taken to scatter every phonon.", "Wavevectors q are in the reciprocal axes of the conventional cell.", "The remaining notes are on the crystal's structure and ground state.", "In a wide-gap oxide of Ti, V, Nb, Ta, Mo or W, the gap in r²SCAN is typically 0 to 15% below the measured edge of absorption, by our tests."], "values": {"conductivity_W_per_m_K": 7.0, "conductivity_by_axis_W_per_m_K": {"a": 6.7, "b": 7.3, "c": 7.7}, "principal_conductivities_W_per_m_K": [5.6, 7.3, 8.2], "isotopically_pure_conductivity_W_per_m_K": 7.0, "conductivity_in_100_nm_grains_W_per_m_K": 5.0, "lattice_thermal_diffusivity_mm2_per_s": 2.7, "isochoric_heat_capacity_MJ_per_m3_K": 2.56, "heat_carriers": {"median_free_path_nm": 31, "median_speed_km_per_s": 3.2, "median_lifetime_ps": 8.7, "percent_of_heat_capacity_that_carries_half_the_heat": 1.0}, "frequency_below_which_heat_is_carried_cm-1": {"50%": 73, "90%": 259}, "percent_of_heat_by_frequency_cm-1": {"0 to 50": 28, "50 to 100": 39, "100 to 150": 13, "150 to 200": 5, "200 to 250": 4, "250 to 300": 3, "300 to 350": 2, "350 to 400": 1, "over 400": 5}, "percent_of_heat_by_branch": {"1": 26, "2": 23, "3": 24, "4": 4, "5": 4, "6": 3, "7 to 42": 17}, "modes_that_carry_the_most_heat": [{"branch": 3, "at": "q = (0, 1/11, 0)", "equivalent_wavevectors": 2, "frequency_cm-1": 38, "speed_km_per_s": 6.1, "lifetime_ps": 44, "percent_of_heat": 3.0}, {"branch": 3, "at": "q = (0, 0, 1/9)", "equivalent_wavevectors": 2, "frequency_cm-1": 40, "speed_km_per_s": 6.0, "lifetime_ps": 32, "percent_of_heat": 2.5}, {"branch": 3, "at": "q = (1/3, 0, −1/9)", "equivalent_wavevectors": 2, "frequency_cm-1": 73, "speed_km_per_s": 7.2, "lifetime_ps": 18, "percent_of_heat": 2.3}, {"branch": 2, "at": "q = (1/3, 1/11, 0)", "equivalent_wavevectors": 4, "frequency_cm-1": 41, "speed_km_per_s": 4.0, "lifetime_ps": 32, "percent_of_heat": 2.1}, {"branch": 2, "at": "q = (0, 1/11, 1/9)", "equivalent_wavevectors": 4, "frequency_cm-1": 29, "speed_km_per_s": 3.1, "lifetime_ps": 56, "percent_of_heat": 2.0}, {"branch": 1, "at": "q = (0, 1/11, 1/9)", "equivalent_wavevectors": 4, "frequency_cm-1": 28, "speed_km_per_s": 3.3, "lifetime_ps": 48, "percent_of_heat": 1.9}, {"branch": 3, "at": "q = (1/3, 1/11, 0)", "equivalent_wavevectors": 4, "frequency_cm-1": 69, "speed_km_per_s": 6.1, "lifetime_ps": 12, "percent_of_heat": 1.9}, {"branch": 2, "at": "q = (1/3, 0, 0)", "equivalent_wavevectors": 2, "frequency_cm-1": 28, "speed_km_per_s": 2.9, "lifetime_ps": 74, "percent_of_heat": 1.8}], "heat_capacity_weighted_anharmonic_linewidth_percent_of_frequency": 2.1, "cubic_forces_at_classical_thermal_displacements_percent_of_harmonic": 14, "four_phonon_percent_of_heat_carrying_phonons_scattering": 5, "tunnelling_percent_of_conductivity": 8}, "measured": ["Measured on Nb2O5 (amorphous): thermal conductivity 1 W/(m K) (film, 298 K, before heating, picosecond thermoreflectance).", "Measured on Nb2O5 (amorphous): thermal conductivity 1.1 W/(m K) (film, 298 K, after heating to 500 C, picosecond thermoreflectance)."], "structure": {"cell": {"a": 12.795, "b": 4.893, "c": 5.578, "beta": 104.56}, "sites": [["Nb", "8f", 0.1403, 0.2423, 0.251], ["O", "4e", 0, 0.1057, 0.25], ["O", "8f", 0.1099, 0.4453, 0.9733], ["O", "8f", 0.2055, 0.07, 0.628]], "relaxed_in": "r²SCAN", "starting_structure": "a measured one from the Crystallography Open Database"}, "ground_state": {"method": "r²SCAN", "program": "dft", "energy_above_hull_meV_per_atom": 0, "magnetic_order": "none"}, "notes_on_the_results": {"notes": ["The direction of the lowest principal value lies 27° from the normal to b and c.", "The conductivity would be 5% higher without four-phonon scattering, and unchanged in the relaxation-time approximation.", "Our own correction for the longest sound waves, which phono3py's mesh samples poorly, gives 13% of the conductivity.", "A separate calculation of its harmonic spectrum, by frozen waves, found no imaginary mode at its own wavevectors."]}, "run_times": {"this_property": ["Drawing of randomly displaced supercells: 2 s on 4 vCPUs (AMD EPYC).", "r²SCAN single point, 56 runs: from 7 s (42 atoms, 18 k-points) to 32 s (56 atoms, 2×2×2 k-mesh) on 16 vCPUs, summing to 16 min.", "r²SCAN single point, 48 runs: from 11 s (42 atoms, 2×2×2 k-mesh) to 1.7 min (70 atoms, 4 k-points) on 4 vCPUs, summing to 19 min.", "r²SCAN DFPT permittivity and Born charges with their ground state (14 atoms, 60 k-points, 96-point k-mesh for the field's response in a reduced basis): 71 s on 16 vCPUs (AMD EPYC).", "phono3py and FourPhonon, phonon Boltzmann transport with three-phonon scattering and randomly sampled four-phonon processes, after a fit of force constants to given forces (14 atoms, 594 three-phonon q-points): 6.0 min on 16 vCPUs (AMD EPYC).", "Together these used 7.3 vCPU-hours."]}}